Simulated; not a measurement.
{"formula": "Ir", "space_group": "Fm-3m", "property": "relaxed structure and ground state", "method": {"name": "LDA", "program": "dft", "in_general": "The crystal is relaxed with density functional theory in a plane-wave PAW code, using LDA, the local density approximation, with spin. DFT starts from a learned potential's guess (PET-MAD or PET-OMat) where that lies near the starting structure, and from the starting structure too where the guess goes far. A few collinear magnetic orders are tried wherever a moment survives, and the relaxation keeps the starting symmetry unless such an order lowers it. All this is at 0 K, for perfectly ordered crystals, without zero-point energy, spin–orbit coupling, a Hubbard U or long-range dispersion forces."}, "values": {"volume_Å3_per_atom": 13.84, "density_g_per_cm3": 23.07, "formation_energy_eV_per_atom": 0.0, "band_gap_eV": 0.0, "magnetic_order": "none"}, "structure": {"cell": {"a": 3.811}, "sites": [["Ir", "4a", 0, 0, 0]], "relaxed_in": "LDA", "starting_structure": "a measured one from the Crystallography Open Database", "before_relaxation": {"space_group": "Fm-3m", "cell": {"a": 3.839}, "sites": [["Ir", "4a", 0, 0, 0]]}}, "measured": ["Measured at an unlisted temperature: a = 3.839 Å (Wyckoff, Crystal Structures, volume 1, 1963; COD 9008470). The relaxed volume is 2.2% smaller."], "notes_on_the_results": {"notes": ["Relaxed Ir: space group Fm-3m, 1 atom in the primitive cell, 13.84 Å³ per atom, 23.07 g/cm³", "Neighbours: Ir has 12 Ir at 2.69 Å [cuboctahedron].", "Formation energy: 0.000 eV per atom, from fcc Ir (space group Fm-3m).", "Magnetism: no moments. No lower state came from starting with parallel or opposed spins.", "Band gap (LDA): none, so it is a metal. The density of states at the Fermi level, averaged over about 0.1 eV, is 0.88 per eV per atom."]}, "run_times": {"this_calculation": ["LDA single point, 5 runs: from 1 s (1 atom, 9×9×9 k-mesh, spin-polarised) to 8 s (2 atoms, 2,048 k-points, spin-polarised, light settings) on 4 vCPUs, summing to 14 s.", "LDA relaxation, 2 runs (1 atom): 4 s (19×19×19 k-mesh, 5 steps) and 4 s (25×25×25 k-mesh, 4 steps) on 4 vCPUs (AMD EPYC).", "LDA single point with band energies (1 atom, 15×15×15 k-mesh, bands at 413 k-points): 1 s on 4 vCPUs (AMD EPYC).", "Together these used 92 vCPU-seconds."]}}